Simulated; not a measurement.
{"formula": "RbIn5Br6", "space_group": "C2/m", "property": "Bader charges", "method": {"name": "r²SCAN+rVV10, with Bader's analysis of the density", "program": "our DFT code", "known_error": "In our tests on over 100 crystals, our DFT code's and VASP's mean charges of an element differed by 0.01 e in the median, and by about 0.3 e at most, in perchlorates, where our DFT code's match a calculation with all the electrons."}, "notes": ["A Bader charge is not an oxidation state: in a salt it's usually smaller, and in an alloy it also counts how the atoms share the space.", "Our own script averages the atoms' charges, and gives any maximum of the density on a bond between two like atoms of a non-metal or metalloid to those atoms.", "The remaining notes are on the crystal's structure and ground state.", "The gap of a halide in r²SCAN+rVV10 is typically 25 to 35% too narrow, by our tests."], "values": {"mean_charges_e": {"Rb": 0.84, "In": 0.71, "Br": -0.73}, "mean_basin_volumes_Å3": {"Rb": 28.8, "In": 31.9, "Br": 40.5}}, "structure": {"cell": {"a": 8.134, "b": 13.74, "c": 8.142, "beta": 108.49}, "sites": [["Rb", "2a", 0, 0, 0], ["In", "2d", 0, 0.5, 0.5], ["In", "4g", 0, 0.3313, 0], ["In", "4h", 0, 0.1623, 0.5], ["Br", "4i", 0.2695, 0, 0.765], ["Br", "8j", 0.2398, 0.3294, 0.7386]], "relaxed_in": "r²SCAN+rVV10", "starting_structure": "a calculated one from the Alexandria database"}, "ground_state": {"method": "r²SCAN+rVV10", "program": "our DFT code", "energy_above_hull_meV_per_atom": 72, "magnetic_order": "none"}, "run_times": {"this_property": ["Our DFT code, r²SCAN+rVV10 single point with Bader charges (12 atoms, 96 k-points): 14 s on 16 vCPUs (Intel Xeon)."]}}